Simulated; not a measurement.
{"material": "V₃Ge on GaN(0001)", "family": "contacts to nitride semiconductors", "design": {"semiconductor": "GaN", "face": "(0001)", "contact": "V3Ge"}, "name": "V₃Ge on GaN(0001)", "semiconductor": "GaN", "semiconductor_face": "(0001)", "contact": "V3Ge", "contact_structure": "relaxed from COD 1538974", "contact_space_group": "Pm-3n", "spin": "none, so any magnetic order is left out", "terminating_element": null, "segregated_element": null, "method": "Periodic cells of alternating semiconductor and contact, each with two interfaces and its own orientation of the contact, which takes the strain. The learned potential PET-MAD chose each cell's endings and arrangement. Our DFT code then relaxed all but the semiconductor's middle in r²SCAN (PAW, 480 eV). A barrier joins r²SCAN's Fermi level to the bulk's HSE06 band edges through the electrostatic potential in that middle, with spin–orbit coupling in the valence edge. It is the named face's, and the interface energy is the mean of that face's and the opposite one's. The interface energy is against the bulk semiconductor and the strained contact, whose strain energy is the learned potential's, at the chemical potentials given, which are in the middle of any range that is left free, and against the pure element for any added atoms. That with no reservoir has each cell at the potentials that favour it least, of those that the two crystals allow. A relaxation has settled once its forces are under 0.12 eV/Å and the next step promises under 0.03 eV, or once they are under 0.35 eV/Å and two steps have gained under 0.03 eV.", "check_against_measurements": {"summary": "This method failed its comparison with measurements on such contacts. Against published electron barriers of 13 contacts on GaN and AlN, it was 1.16 eV off (root mean square), though studies of n-type and p-type layers differ by more than that among themselves. Within one study, the difference between two contacts was 1.00 eV off, which is worse than the 0.42 eV of predicting none. AlGaN₂, BN, most compounds and interface energies are unchecked. That comparison came before the search was made to favour stoichiometric faces, and a rerun of most of its cases was still worse than predicting none. The calculated gaps of GaN and AlN are 3.15 and 5.61 eV, against a measured 3.43 (Liu et al., MRS Proceedings) and 6.02 (Physical Review B 82, 075208, 2010). So these values are this method's, and aren't known to be a real contact's.", "properties": {}}, "notes": ["with one cell, the barrier is that of the arrangement found, and another search could give a different one", "on this polar face the barrier is rough, as the potential's slope in the semiconductor's middle is followed in a straight line to the face", "every interface is clean and at 0 K; the search lets the outer 3 to 4 Å of each crystal mix, which for a reactive metal can take up most or all of the contact, as that may be only 11 Å thick", "the search is short and can miss the lowest arrangement, and the barriers have no image lowering or band bending", "the k-mesh is shifted to leave out the zone's centre, so states at a band's very edge aren't sampled; a negative barrier means that the Fermi level lies in the band, and its size is rough", "VASP supplied the band edges' small steps from the k-mesh to the true extrema, and the spin–orbit shift", "in choosing the cells, any more or less N than a stoichiometric face has was priced at whichever end of the semiconductor's range of chemical potentials favours it least", "the search could add or remove outer atoms, so the element that meets the contact needn't be the one that usually ends this face"], "caution": "Some of these results are doubtful; see the notes after them.", "electron_barrier_eV": 1.64, "hole_barrier_eV": 1.51, "hse06_band_gap_eV": 3.15, "interface_energy_J_per_m2": 1.31, "interface_energy_with_no_reservoir_J_per_m2": 1.82, "values_are": "means over the cells", "cells_without_a_result": 0, "barrier_standard_error_eV": 0.27, "barrier_standard_error_is": "from the 0.27 eV by which such a contact's cells usually scatter", "chemical_potentials_against_the_elements_eV": {"Ga": -0.65, "N": -0.65, "V": -0.26, "Ge": -0.77}, "cells": [{"contact_face": "(111)", "contact_strains_percent": [-4.8, -4.8], "area_angstrom2": 35.2, "formula": "Ga32Ge9N35V28", "electron_barrier_eV": 1.64, "hole_barrier_eV": 1.51, "interface_energy_J_per_m2": 1.31, "rough_electron_barrier_at_the_opposite_face_eV": 0.68, "depth_of_the_deepest_atom_whose_bonding_differs_from_the_bulks_angstrom": 5.2, "k_mesh": [6, 6, 1], "largest_force_eV_per_angstrom": 0.062, "relaxation_settled": true, "thickest_mixed_layer_angstrom": 0.1, "contact_atoms": 37, "contact_atoms_over_3.6_angstrom_from_the_semiconductors": 23, "structure_from_the_learned_potential": {"lattice_angstrom": [[6.377, 0.0, 0.0], [-3.188, 5.523, 0.0], [0.963, 2.58, 35.844]], "species": ["Ge", "V", "V", "V", "Ge", "V", "V", "V", "Ge", "N", "N", "N", "N", "Ga", "Ga", "Ga", "Ga", "N", "N", "N", "N", "Ga", "Ga", "Ga", "Ga", "N", "N", "N", "N", "Ga", "Ga", "Ga", "Ga", "N", "N", "N", "N", "Ga", "Ga", "Ga", "Ga", "N", "N", "N", "N", "Ga", "Ga", "Ga", "Ga", "N", "N", "N", "N", "Ga", "Ga", "Ga", "Ga", "N", "N", "N", "N", "Ga", "Ga", "Ga", "Ga", "N", "Ga", "N", "Ga", "Ga", "N", "N", "Ga", "N", "N", "V", "V", "V", "N", "V", "Ge", "V", "V", "V", "Ge", "V", "V", "V", "Ge", "V", "V", "V", "Ge", "V", "V", "V", "Ge", "V", "V", "V", "Ge", "V", "V", "V"], "cartesian_positions_angstrom": [[3.193, 3.68, -14.918], [2.448, 1.385, -14.279], [-0.822, 4.179, -14.283], [1.579, 5.473, -14.281], [0.006, 1.84, -13.743], [1.768, 3.259, -12.652], [4.272, 2.652, -12.65], [-2.836, 5.129, -12.652], [3.192, -0.003, -12.411], [-3.133, 5.502, -10.742], [4.744, 2.728, -10.741], [1.593, 2.816, -10.741], [3.193, -0.001, -10.53], [0.005, 1.842, -10.154], [-1.595, 4.55, -10.01], [1.646, 4.624, -10.01], [3.151, 1.87, -10.01], [0.003, 1.842, -8.171], [-1.593, 4.588, -8.089], [1.611, 4.609, -8.089], [3.179, 1.85, -8.089], [-1.583, 2.747, -7.454], [1.58, 2.763, -7.454], [0.012, 0.017, -7.453], [3.191, 0.001, -7.452], [0.004, 0.005, -5.514], [4.786, 2.757, -5.514], [0.001, 5.523, -5.514], [1.59, 2.762, -5.514], [1.597, 4.605, -4.865], [3.188, 1.842, -4.865], [-1.592, 4.601, -4.865], [0.002, 1.842, -4.857], [1.594, 4.602, -2.917], [3.188, 1.841, -2.917], [-1.594, 4.602, -2.917], [0.0, 1.841, -2.917], [0.0, 0.0, -2.277], [4.783, 2.761, -2.277], [0.0, 5.522, -2.277], [1.594, 2.761, -2.277], [0.0, 0.0, -0.32], [4.783, 2.761, -0.32], [0.0, 5.522, -0.32], [1.594, 2.761, -0.32], [1.594, 4.602, 0.32], [3.188, 1.841, 0.32], [-1.594, 4.602, 0.32], [0.0, 1.841, 0.32], [1.594, 4.602, 2.277], [3.188, 1.841, 2.277], [-1.594, 4.602, 2.277], [0.0, 1.841, 2.277], [0.0, 0.0, 2.917], [4.783, 2.761, 2.917], [0.0, 5.522, 2.917], [1.594, 2.761, 2.917], [-0.002, 0.025, 4.899], [4.781, 2.734, 4.848], [-0.003, 5.552, 4.898], [1.592, 2.733, 4.849], [1.59, 4.602, 5.533], [3.188, 1.868, 5.54], [-1.595, 4.601, 5.536], [-0.003, 1.862, 5.545], [-0.004, 2.262, 7.609], [-1.593, 3.526, 7.7], [3.186, 2.286, 7.607], [1.593, 3.521, 7.695], [3.173, 0.697, 8.675], [-1.61, 5.152, 8.942], [1.58, 5.15, 8.939], [-0.007, 0.691, 8.705], [3.185, 0.868, 10.856], [3.114, 3.685, 10.847], [-1.405, 4.911, 10.922], [4.504, 2.387, 10.904], [1.349, 4.735, 10.864], [-0.075, 3.415, 10.953], [1.749, 2.295, 11.254], [0.223, 0.678, 12.389], [3.622, 0.995, 12.847], [-0.62, 2.935, 12.873], [3.19, 3.751, 12.855], [1.03, 4.409, 13.948], [1.741, 1.973, 14.252], [-1.511, 4.95, 14.312], [5.738, 0.798, 14.645], [4.123, 2.602, 15.024], [2.58, 4.39, 15.913], [0.173, 3.04, 15.861], [0.166, 5.792, 15.861], [0.988, 0.739, 16.583], [-1.453, 3.91, 17.266], [2.613, 2.567, 17.268], [4.93, 1.243, 17.266], [0.962, 4.419, 17.994], [2.512, 0.743, 18.727], [3.391, 4.906, 18.728], [0.185, 2.074, 18.728], [4.156, 2.573, 19.447], [1.772, 5.778, 20.122], [-0.613, 4.433, 20.125], [1.744, 3.042, 20.126]]}, "structure_relaxed_in_r2scan": {"lattice_angstrom": [[6.377, 0.0, 0.0], [-3.188, 5.523, 0.0], [0.98, 2.593, 35.85]], "species": ["Ge", "V", "V", "V", "Ge", "V", "V", "V", "Ge", "N", "N", "N", "N", "Ga", "Ga", "Ga", "Ga", "N", "N", "N", "N", "Ga", "Ga", "Ga", "Ga", "N", "N", "N", "N", "Ga", "Ga", "Ga", "Ga", "N", "N", "N", "N", "Ga", "Ga", "Ga", "Ga", "N", "N", "N", "N", "Ga", "Ga", "Ga", "Ga", "N", "N", "N", "N", "Ga", "Ga", "Ga", "Ga", "N", "N", "N", "N", "Ga", "Ga", "Ga", "Ga", "N", "Ga", "N", "Ga", "Ga", "N", "N", "Ga", "N", "N", "V", "V", "V", "N", "V", "Ge", "V", "V", "V", "Ge", "V", "V", "V", "Ge", "V", "V", "V", "Ge", "V", "V", "V", "Ge", "V", "V", "V", "Ge", "V", "V", "V"], "cartesian_positions_angstrom": [[3.187, 3.688, -14.954], [2.434, 1.398, -14.28], [-0.824, 4.169, -14.27], [1.595, 5.496, -14.272], [0.012, 1.849, -13.764], [1.765, 3.251, -12.691], [4.298, 2.636, -12.692], [-2.849, 5.148, -12.69], [3.19, 0.008, -12.408], [-3.124, 5.494, -10.749], [4.739, 2.716, -10.747], [1.594, 2.825, -10.75], [3.192, -0.0, -10.523], [0.008, 1.839, -10.161], [-1.592, 4.537, -10.022], [1.652, 4.629, -10.019], [3.144, 1.872, -10.016], [0.006, 1.839, -8.159], [-1.59, 4.584, -8.083], [1.613, 4.608, -8.082], [3.18, 1.849, -8.079], [-1.582, 2.744, -7.456], [1.583, 2.763, -7.455], [0.016, 0.012, -7.456], [3.193, -0.001, -7.458], [0.004, 0.005, -5.509], [4.786, 2.757, -5.509], [0.0, 5.523, -5.51], [1.589, 2.763, -5.508], [1.595, 4.606, -4.867], [3.186, 1.842, -4.867], [-1.593, 4.601, -4.867], [0.0, 1.842, -4.859], [1.594, 4.602, -2.917], [3.188, 1.841, -2.917], [-1.594, 4.602, -2.917], [0.0, 1.841, -2.917], [0.0, 0.0, -2.277], [4.783, 2.761, -2.277], [0.0, 5.522, -2.277], [1.594, 2.761, -2.277], [0.0, 0.0, -0.32], [4.783, 2.761, -0.32], [0.0, 5.522, -0.32], [1.594, 2.761, -0.32], [1.594, 4.602, 0.32], [3.188, 1.841, 0.32], [-1.594, 4.602, 0.32], [0.0, 1.841, 0.32], [1.594, 4.602, 2.277], [3.188, 1.841, 2.277], [-1.594, 4.602, 2.277], [0.0, 1.841, 2.277], [0.0, 0.0, 2.917], [4.783, 2.761, 2.917], [0.0, 5.522, 2.917], [1.594, 2.761, 2.917], [-0.01, 0.022, 4.893], [4.78, 2.734, 4.842], [-0.007, 5.552, 4.89], [1.585, 2.733, 4.845], [1.581, 4.603, 5.543], [3.184, 1.871, 5.532], [-1.599, 4.607, 5.545], [-0.009, 1.86, 5.541], [-0.01, 2.241, 7.635], [-1.602, 3.517, 7.689], [3.181, 2.264, 7.618], [1.583, 3.497, 7.697], [3.167, 0.64, 8.627], [-1.61, 5.098, 8.973], [1.579, 5.112, 8.968], [-0.001, 0.641, 8.707], [3.194, 0.85, 10.846], [3.079, 3.687, 10.888], [-1.434, 4.944, 10.967], [4.53, 2.396, 10.935], [1.281, 4.741, 10.864], [-0.07, 3.395, 10.946], [1.775, 2.238, 11.247], [0.254, 0.686, 12.438], [3.713, 1.043, 12.839], [-0.547, 2.953, 12.871], [3.171, 3.741, 12.852], [1.03, 4.439, 13.982], [1.738, 1.992, 14.298], [-1.489, 4.957, 14.371], [5.735, 0.826, 14.661], [4.135, 2.623, 15.064], [2.602, 4.413, 15.921], [0.184, 3.069, 15.902], [0.165, 5.825, 15.855], [0.995, 0.759, 16.606], [-1.448, 3.919, 17.295], [2.595, 2.59, 17.286], [4.963, 1.279, 17.298], [0.978, 4.45, 17.996], [2.544, 0.762, 18.752], [3.41, 4.929, 18.74], [0.185, 2.118, 18.726], [4.164, 2.596, 19.466], [1.784, 5.795, 20.116], [-0.606, 4.448, 20.121], [1.769, 3.058, 20.128]]}}], "notes_on_the_results": {"notes": ["in cell 1 one or more of the contact's atoms have at least four N neighbours, as in their nitride, which the mixed layer's thickness can miss; the barrier is that of this reacted interface", "in cell 1 the two interfaces together hold much more N than the semiconductor's formula gives, as the search could add and remove atoms; a real contact with less N to draw on could have another barrier", "the search could add or remove atoms at the chemical potentials given, as if from a reservoir, and the interface energy includes what that gained; had the two crystals been their only source, with pure elements left over, the same cells would give 1.82 J/m², or less if those elements reacted in turn"]}, "run_times": ["structure search with the learned potential PET-MAD (104 atoms): 360 s on 16 vCPUs (Intel Xeon).", "r²SCAN relaxation in our DFT code (104 atoms): 89 s on 16 vCPUs (AMD EPYC).", "r²SCAN single point in our DFT code (104 atoms): 730 s on 16 vCPUs (Intel Xeon)."]}